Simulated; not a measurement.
{"formula": "CaRhIn4", "space_group": "Cmcm", "property": "electric field gradients and quadrupole couplings", "method": {"name": "r²SCAN", "program": "dft", "known_error": "In our tests on 74 crystals, 83 quadrupole couplings of various elements lay typically 10% from the measured ones, and within 25% four times in five, though small ones can be far off."}, "notes": ["The gradients are for atoms at rest. Vzz is the tensor's principal value of largest size. A coupling is the size of eQVzz/h, for the isotope's tabulated quadrupole moment Q (Stone, IAEA, INDC(NDS)-0833, 2021). A site's number counts its element's sites in the structure's order.", "Spin–orbit coupling is left out, which can move the gradients at and beside In. In our tests it moved some heavy elements' by next to nothing, and Bi's in Bi₂Se₃ by over half."], "caution": "Some of these results are doubtful; see the notes after them.", "structure": {"cell": {"a": 4.463, "b": 16.828, "c": 7.423}, "sites": [["Ca", "4c", 0, 0.3718, 0.25], ["Rh", "4c", 0, 0.7254, 0.25], ["In", "4a", 0, 0, 0], ["In", "4c", 0, 0.5677, 0.25], ["In", "8f", 0, 0.1848, 0.0485]], "relaxed_in": "r²SCAN", "starting_structure": "a calculated one from the Alexandria database"}, "values": {"sites": {"Ca": {"Vzz_1e21_V_per_m2": 2.17, "asymmetry": 0.07, "isotope": "43Ca", "quadrupole_coupling_size_MHz": 2.14, "highest_NQR_line_MHz": 0.458}, "Rh": {"Vzz_1e21_V_per_m2": 2.63, "asymmetry": 0.72}, "In1": {"Vzz_1e21_V_per_m2": -7.99, "asymmetry": 0.86, "Vzz_axis": "along b (towards a neighbouring In)", "isotope": "115In", "quadrupole_coupling_size_MHz": 149, "highest_NQR_line_MHz": 23.3}, "In2": {"Vzz_1e21_V_per_m2": -18.0, "asymmetry": 0.1, "Vzz_axis": "along b (towards a neighbouring Rh)", "isotope": "115In", "quadrupole_coupling_size_MHz": 336, "highest_NQR_line_MHz": 55.9}, "In3": {"Vzz_1e21_V_per_m2": 9.15, "asymmetry": 0.75, "Vzz_axis": "along b", "isotope": "115In", "quadrupole_coupling_size_MHz": 171, "highest_NQR_line_MHz": 27.1}}}, "ground_state": {"method": "r²SCAN", "program": "dft", "energy_above_hull_meV_per_atom": 26, "magnetic_order": "none"}, "notes_on_the_results": {"notes": ["At In1, a coarser mesh of k-points changes the gradient by 8%.", "By Löwdin's projections, In1's p orbital along the axis of Vzz holds 0.74 electrons, and the two across it 0.64 each on average; In2's p orbital along the axis of Vzz holds 0.80 electrons, and the two across it 0.60 each on average; In3's p orbital along the axis of Vzz holds 0.65 electrons, and the two across it 0.74 each on average. These counts move charge from anions to cations, so they compare only between sites with like neighbours, and to about 0.03 electron. In our tests such counts followed large changes of a gradient, but not always those of about 10%.", "At Ca and Rh, a coarser mesh of k-points may change the gradient by up to a quarter, or by 0.04 × 10²¹ V/m² where it is small.", "Where the asymmetry is near 1, Vzz's sign and axis say little.", "The remaining notes are on the crystal's structure and ground state.", "The crystal lies 26 meV per atom above another structure of this formula, one from the Materials Project in space group Pmma."]}, "run_times": {"this_property": ["r²SCAN single point with electric field gradients, 2 runs (12 atoms): 23 s (360 k-points) and 34 s (756 k-points) on 16 vCPUs (Intel Xeon).", "r²SCAN single point (12 atoms, 360 k-points): 16 s on 16 vCPUs (AMD EPYC).", "Together these used 19 vCPU-minutes."]}}